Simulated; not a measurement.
{"fragment": "CH3CC", "formula": "C3H3", "face": "RhAl(110)", "about": "Part of a network of reactions for the thermal atomic layer deposition of RhAl on itself. The slab was cut from the crystal at rev-vdW-DF2's lattice (a = 2.990 Å), and is 6.4 Å thick, with its lowest 50% of atoms held and Al and Rh outermost. In rev-vdW-DF2 it had the lowest surface energy of 8 endings of 5 low-index faces that aren't polar, each in its smallest cell, at chemical potentials midway between those of the film's equilibria with its two neighbouring solids. In rev-vdW-DF2's tests of this slab with Cl, CO and an adatom, a finer k-mesh than the energies' moved an energy of adsorption by up to 0.04 eV (2.3%), a wider cell (where the site was the same) by 0.009 eV (0.5%), and more held layers by 0.06 eV (3.7%), where the percentages are of those energies' mean size.", "method": "Plane-wave PAW DFT. rev-vdW-DF2 made the structures and vibrations, from starts that learned potentials proposed, and r²SCAN+rVV10, optB88-vdW and RPBE are single points on those structures. optB88-vdW is close kin to rev-vdW-DF2, so their agreement shows little, and RPBE has no dispersion, so it binds large fragments too weakly. A star marks what is adsorbed. Each fragment is alone in its cell on a clean face, where a film that grows is crowded and rough. Energies are electronic, with no zero-point energy unless they say so. The slab is Al32Rh32, with its lowest 32 atoms held, in a cell of 1.01 nm² by 22.5 Å, with a dipole correction. Its k-mesh is 2×2 shifted for structures and 3×3 for energies, which are extrapolated from a Gaussian smearing of 0.2 eV. Each energy had a search for lower electronic states. rev-vdW-DF2's also tested for a magnet, and the other methods have spin only where it found one. Free molecules and solids were relaxed in rev-vdW-DF2 too, in cells and meshes of their own, and each method has one cutoff for them and the slab. Atoms count as bonded within 1.22 times the sum of their covalent radii plus 0.1 Å, and hollows of different stacking aren't told apart. Wavenumbers are with the slab held still, so by the reduced mass the stretch of a bond to one of its atoms is too low, by up to about half where that atom is much the lighter.", "search": "The learned potential PET-MAD relaxed 112 starts, which were made by docking it at random sites. It then tried 64 changes to the lowest. Another learned potential relaxed 144 more starts. DFT relaxed 3 of the proposed structures.", "known_errors": ["Against 9 binding energies of H, O and small molecules on Ru, Rh and Ir, derived from measurements, the mean absolute error was 0.33 eV (29% of the mean size) in rev-vdW-DF2, 0.49 (43%) in r²SCAN+rVV10, 0.33 (29%) in optB88-vdW and 0.29 (25%) in RPBE. In rev-vdW-DF2, all of them were too strong. RPBE's error is mostly that of NH₃ and two alkanes, which it binds too weakly or not at all. In rev-vdW-DF2, 7 differences between them of over 0.2 eV (0.61 on average) were 25% off, and 100% had the right sign. So rev-vdW-DF2 missed our pass mark (0.2 eV and 25%, with differences under 50% off and 85% right in sign). Trends between faces are barely tested. No measured case had a halogen, a precursor or a large ligand, or was on Mo or a compound.", "A random 75 early fragments were searched again, about three times as hard and from another seed. In rev-vdW-DF2 that found a state over 0.1 eV lower (3% of a mean formation energy) in 6 of them, by at most 0.8 eV. The larger ones among them had had about 50 to 65 starts on PET-MAD, where later ones have 112."], "formation_energy_eV": {"reaction": "3 CH4(g) → CH3CC* + 4.5 H2(g)", "rev-vdW-DF2": 3.46, "r²SCAN+rVV10": 3.76, "optB88-vdW": 3.47, "RPBE": 4.4, "range": "0.94 eV, 25% of their mean size (0.30 eV without RPBE)", "signs": "agree"}, "in_rev-vdW-DF2": {"bonded": "C to 1 Al and 2 Rh (×2)", "bonds_to_the_slab_Å": {"C1–Al(s)": [1.93], "C1–Rh(s)": [2.2, 2.2], "C2–Rh(s)": [2.29, 2.3], "C2–Al(s)": [2.44]}, "own_bonds_Å": {"C1–C2": 1.32, "C2–C3": 1.49, "C3–H4": 1.1, "C3–H5": 1.1, "C3–H6": 1.1}, "bader_charge_e": -1.06, "bader_charges_e": {"C1": -0.81, "C2": -0.4, "C3": 0.06, "H4": 0.04, "H5": 0.01, "H6": 0.04}, "work_function_eV": {"clean": 5.05, "with_it": 4.63}, "d_band_centre_of_the_bonded_atoms_when_clean_eV": -1.61, "largest_move_of_a_slab_atom_Å": 0.29, "wavenumbers_cm-1": "91 144 152 269 276 314 320 503 934 966 1035 1346 1418 1421 1619 2930 2992 2999", "poses_and_their_eV_above_it_on_the_structures_mesh": [["C to 1 Al and 2 Rh (×2)", 0.0], ["C to 1 Al and 2 Rh; C to 1 Al and 1 Rh", 0.09], ["C to 2 Al and 1 Rh (×2)", 0.28]], "structure_Å": "C1 0.00 0.00 1.31; C2 -1.05 0.73 1.65; C3 -1.69 1.19 2.92; H4 -1.98 0.31 3.51; H5 -2.59 1.80 2.75; H6 -0.97 1.79 3.50; Al(s) 1.26 -0.89 0.15; Rh(s) -1.55 -0.64 -0.12; Rh(s) 0.08 1.67 -0.12; Al(s) -2.50 1.76 -0.03"}, "run_times": ["a search for a fragment's poses with the learned potential PET-MAD (70 atoms): 746 s on 16 vCPUs (Intel Xeon).", "relaxations with a learned potential, and not DFT (70 atoms): 15 s on one shared H100.", "rev-vdW-DF2 relaxation of a slab, 4 runs (64 to 70 atoms): 21 to 62 s each on 16 vCPUs (AMD EPYC).", "rev-vdW-DF2 single point on a slab, with a search for lower electronic states, 4 runs (64 to 70 atoms): 12 to 466 s each on 16 vCPUs (AMD EPYC).", "r²SCAN+rVV10 single point on a slab, with a search for lower electronic states, 2 runs (64 to 70 atoms): 55 to 148 s each on 16 vCPUs (AMD EPYC, Intel Xeon).", "optB88-vdW single point on a slab, with a search for lower electronic states, 2 runs (64 to 70 atoms): 19 to 27 s each on 16 vCPUs (AMD EPYC).", "RPBE single point on a slab, with a search for lower electronic states, 2 runs (64 to 70 atoms): 16 to 27 s each on 16 vCPUs (AMD EPYC).", "rev-vdW-DF2 force constants of an adsorbate by finite differences in the DFT code (70 atoms): 388 s on 16 vCPUs (AMD EPYC)."]}